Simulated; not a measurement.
{"formula": "LaNi2Zn", "space_group": "R-3m", "property": "relaxed structure and formation energy", "method": {"name": "r²SCAN", "program": "dft", "known_error": "On alloys and other crystals with few anions or none in our tests, it missed measured formation enthalpies by 0.05 eV per atom and volumes by 1.5% on average. Its competing phases and elements may have used one too. Put on one zero, their energies agreed within 0.13 meV per atom in nine of ten, but about one magnetic run in fifty ended in another state."}, "notes": ["A learned potential took the relaxation's first steps, and DFT finished it. No distortion of lower symmetry was looked for, except any that an order of spins or orbitals brings, so the crystal may be unstable against one.", "The hull is built from a list of measured and predicted phases of these elements, in the same method. Most of those were relaxed by a learned potential and then loosely by DFT, which in a few left the potential's cell as it was.", "In our tests the cohesive energies of 22 transition metals missed by 0.4 eV per atom on average, and a compound carries its elements' errors in proportion.", "The states at the Fermi level are averaged over about 0.1 eV.", "The formation energy is relative to double hcp La, ferromagnetic fcc Ni and hcp Zn."], "values": {"formation_energy_eV_per_atom": -0.358, "energy_above_hull_meV_per_atom": 0, "cohesive_energy_eV_per_atom": 4.03, "band_gap_eV": 0.0, "states_at_fermi_level_per_eV_per_atom": 0.54, "unenhanced_sommerfeld_coefficient_mJ_per_K2_per_mol_of_atoms": 1.28, "density_g_per_cm3": 7.43, "volume_Å3_per_atom": 17.97, "magnetic_order": "none", "dimensions_of_bonding": 3, "is_polar": false, "nearest_neighbours_Å": {"Ni–Zn": 2.45, "La–Ni": 2.75}, "neighbours": {"La": "8 Ni (2 at 2.75 and 6 at 3.13 Å, the nearest two 180° apart) and 6 Zn at 3.38 Å", "Ni": "3 Zn at 2.45 Å, 3 Ni at 2.53 Å and 4 La (1 at 2.75 and 3 at 3.13 Å)", "Zn": "6 Ni at 2.45 Å and 6 La at 3.38 Å [distorted icosahedron]"}, "lowest_mixture_of_other_formulas": [{"formula": "LaNi3Zn2", "space_group": "P6/mmm", "share_of_atoms": 0.48, "formation_energy_eV_per_atom": -0.365, "structure_is_by_analogy": true}, {"formula": "La3Ni4Zn2", "space_group": "C2/m", "share_of_atoms": 0.405, "formation_energy_eV_per_atom": -0.342, "structure_is_from": "OQMD"}, {"formula": "La7Ni16", "space_group": "I-42m", "share_of_atoms": 0.115, "formation_energy_eV_per_atom": -0.278, "structure_is_from": "the Materials Project"}], "energy_above_that_mixture_meV_per_atom": -11}, "structure": {"cell": {"a": 4.187, "c": 14.201}, "sites": [["La", "3a", 0, 0, 0], ["Ni", "6c", 0, 0, 0.1934], ["Zn", "3b", 0, 0, 0.5]], "relaxed_in": "r²SCAN", "before_relaxation": {"source": "a calculated one from the Open Quantum Materials Database", "space_group": "R-3m", "cell": {"a": 4.214, "c": 14.147}, "sites": [["La", "3a", 0, 0, 0], ["Ni", "6c", 0, 0, 0.1964], ["Zn", "3b", 0, 0, 0.5]]}}, "notes_on_the_results": {"notes": ["Another structure of this formula, one from the Materials Project in space group P6_3/mmc, lies 51 meV per atom above the crystal.", "The relaxed crystal is itself among the listed phases, one from OQMD.", "No lower state came from starting with parallel spins."]}, "run_times": {"relaxation_and_ground_state": ["The learned potential PET-OMat, first guess at the structure, which DFT may not use (4 atoms): 8 s on 4 vCPUs (AMD EPYC).", "r²SCAN single point, 4 runs (4 atoms): from 8 s (196 k-points, spin-polarised) to 10 s (675 k-points, spin-polarised, light settings) on 4 vCPUs (AMD EPYC), summing to 36 s.", "r²SCAN relaxation (4 atoms, 675 k-points, 4 steps): 12 s on 4 vCPUs (AMD EPYC).", "r²SCAN relaxation (4 atoms, 3,125 k-points, 6 steps): 18 s on 16 vCPUs (AMD EPYC).", "r²SCAN single point with band energies (4 atoms, 675 k-points, bands at 317 k-points): 17 s on 4 vCPUs (AMD EPYC).", "Together these used 9.7 vCPU-minutes."]}}